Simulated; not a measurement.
{"formula": "RbTlPbBr6", "space_group": "P312", "property": "spin–orbit splittings at the band edges", "method": {"name": "r²SCAN with spin–orbit coupling", "program": "dft", "known_error": "In our tests on 11 semiconductors with no atom heavier than tellurium, r²SCAN's split-off energies were typically 5% under the measured ones (in Carrier and Wei, arXiv:cond-mat/0403409), while its gaps are usually too narrow, and its spin splittings have had only one test against measurement (Sakano et al., arXiv:1205.3005)."}, "notes": ["The bands, and so the gap, were made self-consistent with spin–orbit coupling, with no atom moved.", "Coordinates of k are in the reciprocal axes of the conventional cell.", "The remaining notes are on the crystal's structure and ground state.", "The gap of a halide in r²SCAN+rVV10 is typically 25 to 35% too narrow, by our tests."], "values": {"r²SCAN_gap_without_the_coupling_eV": 1.57, "r²SCAN_gap_with_the_coupling_eV": 1.52, "valence_top_at": "near k = (0.67, −0.33, 0.25)", "conduction_bottom_at": "Γ", "valence_spin_splitting_meV": 32, "conduction_spin_splitting_meV": 0, "conduction_spin_splitting_coefficient_α_eV_Å": "under 0.05"}, "structure": {"cell": {"a": 7.546, "c": 7.013}, "sites": [["Rb", "1a", 0, 0, 0], ["Tl", "1d", "1/3", "2/3", 0.5], ["Pb", "1f", "2/3", "1/3", 0.5], ["Br", "6l", 0.0257, 0.3855, 0.2656]], "relaxed_in": "r²SCAN+rVV10", "starting_structure": "a calculated one from the Alexandria database"}, "ground_state": {"method": "r²SCAN+rVV10", "program": "dft", "energy_above_hull_meV_per_atom": 49, "magnetic_order": "none"}, "notes_on_the_results": {"notes": ["Without the coupling, neither edge is a threefold level that lies clear of the other bands, so no split-off energy is given.", "Spins at the valence edge: the band's two branches lie 32 meV apart, with their spins along [0 0 1]. The edge is a valley away from the k-points at which time reversal makes them meet, so it has no linear coefficient. Of such points the band comes nearest to the edge at A, 77 meV lower, near which its branches part by 2αk, with α of 0.24 eV Å across [0 0 1] and next to nothing along it.", "Spins at the conduction edge: the band's two branches lie within 1 meV of each other. Near Γ they have no splitting that is linear in k, or one with a coefficient under 0.05 eV Å. The fit gives about 0.029, which is too small to be resolved here."]}, "run_times": {"this_property": ["r²SCAN single point, 2 runs (9 atoms): 6 s (36 k-points) and 11 s (150 k-points) on 4 vCPUs (AMD EPYC).", "r²SCAN single point with band energies, 3 runs (9 atoms, 36 k-points): from 12 s (bands at 39 k-points) to 14 s (bands at 43 k-points) on 4 vCPUs (AMD EPYC), summing to 39 s.", "r²SCAN+SOC single point with band energies (9 atoms, 36 k-points, with a search for the band edges over many further k-points): 17 s on 16 vCPUs (AMD EPYC).", "Together these used 8.3 vCPU-minutes."]}}